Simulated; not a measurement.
{"formula": "C9H6N2O3", "space_group": "P2_1/c", "property": "orbital make-up of the electronic states", "method": {"name": "r²SCAN+rVV10, with Löwdin's projections of the states", "program": "our DFT code", "known_error": "In our tests on 61 crystals, our DFT code and VASP agreed within 0.05 eV on a centre and 1 point on a share nine times in ten, but another choice of orbitals often changes a share by 10 to 60% of itself, and typically moves a centre by 0.1 eV, or by 0.3 for an early metal's d and 0.7 for a metal's p."}, "notes": ["Our DFT code projects the states on free atoms' orbitals, made orthogonal by Löwdin's method, and our own script averages over energy, so counts and shares are approximate.", "A shell's centre is the mean energy of the middle 80% of its filled states, over all its element's atoms, and its marks are the means around their 10% and 90% points. Its count includes its share of the bonds, so a formally empty shell has one too.", "What a shell has below the lowest energy that is counted, as in the 2s bands of N, O and F, is left out, so its count can be short.", "Energies are from the valence-band top, and states are counted down to −12 eV. A shell may have gaps between its marks, so its centre is a mean and needn't be a level. Weight in a distant band can pull a mark far out, and the centre too.", "The shares of the highest filled and the lowest empty state are means over any states that are degenerate with them. Those within 0.3 eV can differ, since a flatter band nearby can outweigh that state.", "The rest of the states lies in shells that aren't named, such as most elements' outer s, or in no orbital, as between the atoms.", "The remaining notes are on the crystal's structure and ground state.", "In a crystal of molecules, the gap in r²SCAN+rVV10 was typically 35 to 45% narrower than by G₀W₀ in our tests."], "structure": {"cell": {"a": 7.829, "b": 8.707, "c": 13.123, "beta": 121.64}, "sites": [["C", "4e", 0.0047, 0.0685, 0.138], ["C", "4e", 0.0688, 0.7005, 0.4317], ["C", "4e", 0.2487, 0.6981, 0.5385], ["C", "4e", 0.2779, 0.0735, 0.0047], ["C", "4e", 0.3421, 0.5842, 0.2857], ["C", "4e", 0.3586, 0.56, 0.577], ["C", "4e", 0.3887, 0.2104, 0.0421], ["C", "4e", 0.4239, 0.7168, 0.3562], ["C", "4e", 0.4495, 0.0503, 0.8175], ["H", "4e", 0.0166, 0.1944, 0.6019], ["H", "4e", 0.1412, 0.0647, 0.2251], ["H", "4e", 0.1924, 0.5909, 0.2069], ["H", "4e", 0.311, 0.6989, 0.091], ["H", "4e", 0.338, 0.6775, 0.8311], ["H", "4e", 0.3873, 0.1532, 0.764], ["O", "4e", 0.0306, 0.1848, 0.829], ["O", "4e", 0.2046, 0.0666, 0.4977], ["O", "4e", 0.3718, 0.1057, 0.4106], ["N", "4e", 0.0961, 0.0651, 0.8963], ["N", "4e", 0.3101, 0.1447, 0.4751]], "relaxed_in": "r²SCAN+rVV10", "starting_structure": "a measured one from the Crystallography Open Database"}, "values": {"filled_shells": {"C 2p": {"electrons_per_atom": 2.7, "centre_eV": -5.27, "lower_mark_eV": -9.5, "upper_mark_eV": -1.5}, "H 1s": {"electrons_per_atom": 0.7, "centre_eV": -6.17, "lower_mark_eV": -9.8, "upper_mark_eV": -4.0}, "O 2p": {"electrons_per_atom": 4.4, "centre_eV": -3.85, "lower_mark_eV": -8.8, "upper_mark_eV": -0.9}, "N 2p": {"electrons_per_atom": 2.0, "centre_eV": -7.69, "lower_mark_eV": -9.4, "upper_mark_eV": -4.6}}, "shares_within_0.3_eV_of_the_valence_band_top_percent": {"C 2p": 48, "O 2p": 45, "N 2p": 6, "the rest": 1}, "shares_within_0.3_eV_of_the_conduction_band_bottom_percent": {"O 2p": 52, "N 2p": 37, "C 2p": 7, "H 1s": 1, "the rest": 4}, "shares_of_the_highest_filled_state_percent": {"O 2p": 47, "C 2p": 44, "N 2p": 7, "the rest": 1}, "shares_of_the_lowest_empty_state_percent": {"O 2p": 52, "N 2p": 38, "C 2p": 3, "H 1s": 1, "the rest": 5}}, "ground_state": {"method": "r²SCAN+rVV10", "program": "our DFT code", "energy_above_hull_meV_per_atom": 487, "magnetic_order": "none"}, "run_times": {"this_property": ["Our DFT code, r²SCAN+rVV10 single point with density of states (80 atoms, 36 k-points, 245-point k-mesh for the density of states): 92 s on 16 vCPUs (AMD EPYC)."]}}